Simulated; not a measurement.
{"formula": "Rb2HgI2Cl2", "space_group": "P2_1/m", "property": "relaxed structure and formation energy", "method": {"name": "r²SCAN+rVV10", "program": "dft"}, "notes": ["A learned potential took the relaxation's first steps, and DFT finished it. No distortion of lower symmetry was looked for, except any that an order of spins or orbitals brings, so the crystal may be unstable against one.", "The values with spin–orbit coupling rest on a further run, with no atom moved. All the others leave it out.", "The hull is built from a list of measured and predicted phases of these elements, in the same method. Most of those were relaxed by a learned potential and then loosely by DFT, which in a few left the potential's cell as it was.", "A label such as Rb1 counts that element's sites, in the structure's order.", "The formation energy is relative to bcc Rb, solid Hg, solid I₂ and Cl₂ molecules.", "Our list of phases has no other structure of this formula, so none was compared.", "The gap of a halide in r²SCAN+rVV10 is typically 25 to 35% too narrow, by our tests.", "With spin–orbit coupling a gap in r²SCAN+rVV10 is usually too narrow, so it needn't be nearer the real one than the gap without."], "structure": {"cell": {"a": 7.698, "b": 7.398, "c": 9.32, "beta": 107.32}, "sites": [["Rb", "2e", 0.1733, 0.25, 0.0379], ["Rb", "2e", 0.1973, 0.25, 0.5556], ["Hg", "2e", 0.7264, 0.25, 0.6785], ["I", "2e", 0.5857, 0.25, 0.3746], ["I", "2e", 0.6072, 0.25, 0.9248], ["Cl", "4f", 0.0177, 0.5005, 0.2605]], "relaxed_in": "r²SCAN+rVV10", "before_relaxation": {"source": "a calculated one, made by putting other elements into a structure from the Materials Project or the Crystallography Open Database and relaxing it with the learned potential PET-OMat", "space_group": "P2_1/m", "cell": {"a": 8.097, "b": 7.896, "c": 9.488, "beta": 107.02}, "sites": [["Rb", "2e", 0.1668, 0.25, 0.039], ["Rb", "2e", 0.1799, 0.25, 0.5466], ["Hg", "2e", 0.7224, 0.25, 0.6782], ["I", "2e", 0.5896, 0.25, 0.3779], ["I", "2e", 0.5936, 0.25, 0.9146], ["Cl", "4f", 0.0298, 0.5108, 0.2595]]}}, "values": {"formation_energy_eV_per_atom": -1.449, "energy_above_hull_meV_per_atom": 0, "cohesive_energy_eV_per_atom": 2.58, "band_gap_eV": 2.7, "gap_is_direct": true, "least_direct_gap_eV": 2.7, "density_g_per_cm3": 4.56, "volume_Å3_per_atom": 36.19, "magnetic_order": "none", "formation_energy_with_spin_orbit_eV_per_atom": -1.446, "band_gap_with_spin_orbit_eV": 2.52, "least_direct_gap_with_spin_orbit_eV": 2.52, "dimensions_of_bonding": 3, "is_polar": false, "nearest_neighbours_Å": {"Hg–Cl": 2.63, "Hg–I": 2.71, "Rb–Cl": 3.26}, "neighbours": {"Rb1": "4 Cl (2 at 3.26 and 2 at 3.30 Å), 5 I at 3.74 to 4.17 Å and 1 Hg at 4.02 Å", "Rb2": "4 Cl (2 at 3.26 and 2 at 3.28 Å), 4 I (1 at 3.85, 1 at 3.92 and 2 at 4.03 Å) and 1 Hg at 3.89 Å [1 more I at 4.50 Å]", "Hg": "2 Cl at 2.63 Å and 2 I at 2.71 Å [HgCl₂I₂, with angles of 89, 104, 105 and 139°]", "I1": "1 Hg at 2.71 Å and 4 Rb (1 at 3.74, 1 at 3.85 and 2 at 4.03 Å)", "I2": "1 Hg at 2.71 Å and 5 Rb at 3.79 to 4.17 Å", "Cl": "1 Hg at 2.63 Å and 4 Rb (2 at 3.26, 1 at 3.28 and 1 at 3.30 Å)"}, "lowest_mixture_of_other_formulas": [{"formula": "RbCl", "space_group": "Pm-3m", "share_of_atoms": 0.571, "formation_energy_eV_per_atom": -2.282, "structure_is_from": "the Materials Project"}, {"formula": "HgI2", "space_group": "Cmc2_1", "share_of_atoms": 0.429, "formation_energy_eV_per_atom": -0.332, "structure_is_from": "the Materials Project"}], "energy_above_that_mixture_meV_per_atom": -3}, "notes_on_the_results": {"notes": ["The RbCl in the mixture lies 5 meV per atom below its usual form, which is in space group Fm-3m (COD 9009736).", "The relaxed crystal is itself among the listed phases, one built by analogy with a form of Cs₂HgI₂Cl₂.", "No moments survive from a start with parallel spins.", "The band gap is direct, at Γ."], "on_the_method": {"known_error": "On compounds with a large volume per atom in our tests, it missed measured formation enthalpies by 0.06 eV per atom and volumes by 1.7% on average. Its competing phases and elements may have used any of our builds. Put on one zero, their energies agreed within 0.13 meV per atom in nine of ten, but about one magnetic run in fifty ended in another state."}}, "run_times": {"relaxation_and_ground_state": ["The learned potential PET-MAD, first guess at the structure, which DFT may not use (14 atoms): 14 s on 4 vCPUs (AMD EPYC).", "r²SCAN+rVV10 single point (14 atoms, 3×3×3 k-mesh, spin-polarised): 9 s on 16 vCPUs (Intel Xeon).", "r²SCAN+rVV10 single point (14 atoms, 18 k-points): 18 s on 4 vCPUs (Intel Xeon).", "r²SCAN+rVV10 relaxation, 2 runs (14 atoms): 15 s (3×3×3 k-mesh, 8 steps) and 19 s (90 k-points, 2 steps) on 16 vCPUs (Intel Xeon).", "r²SCAN+rVV10 single point with band energies (14 atoms, 3×3×3 k-mesh, bands at 55 k-points): 21 s on 16 vCPUs (Intel Xeon).", "r²SCAN+rVV10 single point with band energies (14 atoms, 3×3×3 k-mesh, bands at 5 k-points): 24 s on 4 vCPUs (Intel Xeon).", "r²SCAN+rVV10+SOC single point with band energies, 2 runs (14 atoms, 18 k-points): 16 s (with a search for the band edges over many further k-points) and 21 s (bands at 12 k-points) on 16 vCPUs (Intel Xeon).", "Together these used 31 vCPU-minutes."]}}